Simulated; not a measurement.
{"formula": "HfSiO4", "space_group": "I4_1/amd", "property": "a dopant's or impurity's charge states, levels and formation energy", "of": {"defect": "interstitial Co"}, "series": ["Guests between the atoms in HfSiO4 (I4_1/amd)", "Co between the atoms in different crystals"], "results": {"r²SCAN": {"method": {"name": "r²SCAN supercell at one k-point, searched from several starting structures in PBEsol, corrected for its size, and set against HSE06's band edges, with the energies of the states that are stable or nearly so from a larger supercell of 252 atoms", "program": "VASP 6.6.1 for the supercells and the alignment of the band edges, and our DFT code for the host's permittivities, gap in HSE06 and competing phases, with our own scripts for the search, the relaxations and the size correction", "known_error": "As it's run here, against 10 measured levels of interstitials (all in Si or Ge), this method was 0.08 eV off on average, or 7% of the gap (18% at worst), where guessing mid-gap is 27% off. Any that it didn't find in the gap (2) count as at its edge. That passed our mark. The tests of the method as it's run here weren't blind: the calculation, and our rules for which values count, were refined after results on those cases had been seen, though nothing was fitted to them. Formation energies were checked only for 8 interstitial 3d metals in Si, and were 0.43 eV (16%) from measured ones on average, and mostly too low.", "formation_energies": "They are VASP's, all lowered by 0.08 eV, which is our DFT code's difference from it on single points at a charge of +1, each with its own elements. That is because VASP's PAW files here are lighter. At a charge of −3 the shifted energy still lies about 0.18 eV below our DFT code's."}, "values": {"host_band_gap_in_HSE06_eV": 7.25, "stable_charges": [3, 2, 1, 0, -1, -3], "further_charges_may_be_stable": true, "transition_levels": [{"charges": "+3/+2", "above_valence_band_eV": 1.61, "below_conduction_band_eV": 5.63}, {"charges": "+2/+1", "above_valence_band_eV": 2.84, "below_conduction_band_eV": 4.41}, {"charges": "+1/0", "above_valence_band_eV": 5.22, "below_conduction_band_eV": 2.02}, {"charges": "0/-1", "above_valence_band_eV": 5.52, "below_conduction_band_eV": 1.73}, {"charges": "-1/-3", "above_valence_band_eV": 6.36, "below_conduction_band_eV": 0.88}], "formation_energy_with_fermi_level_at_valence_band_top_eV": {"+4": -4.76, "+3": -4.84, "+2": -3.23, "+1": -0.39, "0": 4.83, "-1": 10.35, "-2": 16.77, "-3": 23.08}, "formation_energy_with_fermi_level_in_mid_gap_eV": 3.23, "growth_for_these_energies": {"favours_the_defect": "most", "chemical_potentials_from_elements_at_0_K_eV": {"Co": 0.0}, "in_equilibrium_with": ["elemental Co"]}, "unpaired_electrons": {"+3": 0, "+2": null, "+1": 2, "0": 1, "-1": 0, "-3": 0}}, "bader_charges": {"method": "Bader's partition of r²SCAN's density in our DFT code, on VASP's structures and spins, in units of e. They are usually much smaller than formal charges.", "by_the_cell's_charge": {"+3": {"guest": 1.41, "nearest_neighbours": [{"element": "O", "count": 6, "mean_charge": -1.42, "in_the_perfect_crystal": -1.53}]}, "+2": {"guest": 1.29, "nearest_neighbours": [{"element": "O", "count": 6, "mean_charge": -1.51, "in_the_perfect_crystal": -1.53}]}, "+1": {"guest": 0.81, "nearest_neighbours": [{"element": "O", "count": 6, "mean_charge": -1.53, "in_the_perfect_crystal": -1.53}]}, "0": {"guest": 0.28, "nearest_neighbours": [{"element": "Si", "count": 1, "mean_charge": 3.1, "in_the_perfect_crystal": 3.32}, {"element": "O", "count": 5, "mean_charge": -1.51, "in_the_perfect_crystal": -1.53}]}, "−1": {"guest": -0.32, "nearest_neighbours": [{"element": "Si", "count": 2, "mean_charge": 3.11, "in_the_perfect_crystal": 3.32}, {"element": "O", "count": 4, "mean_charge": -1.48, "in_the_perfect_crystal": -1.53}]}, "−3": {"guest": -0.63, "nearest_neighbours": [{"element": "Si", "count": 2, "mean_charge": 2.74, "in_the_perfect_crystal": 3.32}, {"element": "O", "count": 2, "mean_charge": -1.47, "in_the_perfect_crystal": -1.53}]}}}, "second_code": {"method": "Our DFT code repeated the stable states in r²SCAN as single points on VASP's structures and spins, with its own PAW files and its own energies of the elements. It then searched each for a lower electronic state, with the spin free and the atoms held. The structures, the band edges, any change in a larger supercell and any hydrogen-like estimate are taken from the first calculation, so those aren't checked.", "levels_above_valence_band": {"(+3/+2)": {"VASP_eV": 1.61, "dft_eV": 1.67, "difference_as_percent_of_the_gap": 0.7}, "(+2/+1)": {"VASP_eV": 2.84, "dft_eV": 2.85, "difference_as_percent_of_the_gap": 0.2}, "(+1/0)": {"VASP_eV": 5.22, "dft_eV": 5.31, "difference_as_percent_of_the_gap": 1.2}, "(0/−1)": {"VASP_eV": 5.52, "dft_eV": 5.57, "difference_as_percent_of_the_gap": 0.7}, "(−1/−3)": {"VASP_eV": 6.36, "dft_eV": 6.39, "difference_as_percent_of_the_gap": 0.3}}, "formation_energy_from_the_elements_in_mid_gap": {"VASP_eV": 3.31, "dft_eV": 3.23, "difference_as_percent": -2.4}, "search_by_charge": {"+3": "It found no state more than 0.05 eV lower.", "+2": "It found no state more than 0.05 eV lower.", "+1": "It found no state more than 0.05 eV lower.", "0": "It found no state more than 0.05 eV lower.", "−1": "It found no state more than 0.05 eV lower.", "−3": "It found no state more than 0.05 eV lower."}}, "g0w0": {"method": "Our DFT code ran G₀W₀ from r²SCAN, without spin–orbit coupling, on the host's own cell, with a k-mesh of 3×3×3, and on the defect's closed shells, with the supercell's 96 sites and one k-point. A closed shell's quasiparticle gives the level with the atoms held, and our own code corrects that for the cell's size, taking its charge as a point. VASP's energy of the relaxation that follows is added where an electron leaves, and subtracted where one arrives. A level that takes several electrons at once is the mean of its steps. These levels weren't converged in the cell's size or checked against measurements, and a d or f level can depend strongly on the functional from which G₀W₀ starts.", "host's_gap_eV": 8.12, "levels": {"(0/−1)": {"r²SCAN's_level_as_percent_of_HSE06's_gap": 76, "G₀W₀'s_level_above_its_valence_band_eV": 6.05, "as_percent_of_its_gap": 75, "steps": [{"from_charge": -1, "to_charge": 0, "G₀W₀'s_level_with_the_atoms_held_eV": 4.3, "r²SCAN's_relaxation_energy_eV": 1.73, "change_in_a_larger_supercell_eV": 0.02}]}, "(−1/−3)": {"r²SCAN's_level_as_percent_of_HSE06's_gap": 88, "G₀W₀'s_level_above_its_valence_band_eV": 7.05, "as_percent_of_its_gap": 87, "steps": [{"from_charge": -1, "to_charge": -2, "G₀W₀'s_level_with_the_atoms_held_eV": 8.13, "r²SCAN's_relaxation_energy_eV": 0.9}, {"from_charge": -3, "to_charge": -2, "G₀W₀'s_level_with_the_atoms_held_eV": 5.5, "r²SCAN's_relaxation_energy_eV": 1.41, "change_in_a_larger_supercell_eV": -0.03}]}}}}, "HSE06": {"method": {"name": "HSE06 supercell at one k-point, with the atoms relaxed from where r²SCAN left them after a search in PBEsol, and also from where the other hybrid did, and corrected for its size, with r²SCAN's changes of energy in a larger supercell of 252 atoms", "program": "Our DFT code, after the semilocal runs in VASP 6.6.1, with our own scripts for the search, the relaxations and the size correction", "known_error": "As it's run here, against 9 measured levels of interstitials (all in Si or Ge), this method was 0.13 eV off on average, or 12% of the gap (28% at worst), where guessing mid-gap is 26% off. Any that it didn't find in the gap (2) count as at its edge. That missed our pass mark, since it lacked over a fifth of the levels. It gave no value for 1 more. The tests of the method as it's run here weren't blind: the calculation, and our rules for which values count, were refined after results on those cases had been seen, though nothing was fitted to them."}, "values": {"host_band_gap_eV": 7.25, "stable_charges": [3, 2, 1, 0, -1, -2, -3], "transition_levels": [{"charges": "+3/+2", "above_valence_band_eV": 1.11, "below_conduction_band_eV": 6.14}, {"charges": "+2/+1", "above_valence_band_eV": 3.14, "below_conduction_band_eV": 4.1}, {"charges": "+1/0", "above_valence_band_eV": 5.66, "below_conduction_band_eV": 1.58}, {"charges": "0/-1", "above_valence_band_eV": 5.95, "below_conduction_band_eV": 1.29}, {"charges": "-1/-2", "above_valence_band_eV": 6.43, "below_conduction_band_eV": 0.82}, {"charges": "-2/-3", "above_valence_band_eV": 6.67, "below_conduction_band_eV": 0.58}], "capture_of_a_carrier": {"charge_before": 2, "captures": "electron", "zero_phonon_line_eV": 4.1, "relaxation_energy_eV": 1.09, "mean_phonon_energy_meV": 71, "huang_rhys_factor": 15.2, "classical_barrier_to_nonradiative_capture_eV": 2.09, "emission_peak_if_radiative_eV": 3.02, "emission_width_at_300_K_eV": 0.7}}}, "DD-RSH-CAM": {"method": {"name": "DD-RSH-CAM supercell at one k-point, with the atoms relaxed from where r²SCAN left them after a search in PBEsol, and also from where the other hybrid did, and corrected for its size, with r²SCAN's changes of energy in a larger supercell of 252 atoms", "program": "Our DFT code, after the semilocal runs in VASP 6.6.1, with our own scripts for the search, the relaxations and the size correction", "known_error": "As it's run here, against 9 measured levels of interstitials (all in Si or Ge), this method was 0.23 eV off on average, or 20% of the gap (54% at worst), and mostly too high, where guessing mid-gap is 26% off. Any that it didn't find in the gap (2) count as at its edge. That missed our pass mark, since it lacked over a fifth of the levels. It gave no value for 1 more. The tests of the method as it's run here weren't blind: the calculation, and our rules for which values count, were refined after results on those cases had been seen, though nothing was fitted to them."}, "values": {"host_band_gap_eV": 8.89, "stable_charges": [3, 2, 1, 0, -2, -3], "further_charges_may_be_stable": true, "transition_levels": [{"charges": "+3/+2", "above_valence_band_eV": 1.43, "below_conduction_band_eV": 7.46}, {"charges": "+2/+1", "above_valence_band_eV": 5.27, "below_conduction_band_eV": 3.62}, {"charges": "+1/0", "above_valence_band_eV": 7.5, "below_conduction_band_eV": 1.39}, {"charges": "0/-2", "above_valence_band_eV": 7.69, "below_conduction_band_eV": 1.2}, {"charges": "-2/-3", "above_valence_band_eV": 8.26, "below_conduction_band_eV": 0.63}], "capture_of_a_carrier": {"charge_before": 1, "captures": "hole", "zero_phonon_line_eV": 5.27, "relaxation_energy_eV": 1.19, "mean_phonon_energy_meV": 73, "huang_rhys_factor": 16.3, "classical_barrier_to_nonradiative_capture_eV": 3.51, "emission_peak_if_radiative_eV": 4.08, "emission_width_at_300_K_eV": 0.73}}}}, "formation_energy_from_the_elements_in_mid_gap": {"about": "The guest comes from its element at 0 K, and any atom that it replaces returns to its own, so no compound limits their chemical potentials. The Fermi level is in the middle of HSE06's gap, and each method has its own lowest charge there. The elements have r²SCAN's structures and magnetic orders in each method, but for weak moments and moves worth under 0.05 eV, and any change that r²SCAN found in a larger supercell is added in each. Unless it's noted otherwise, the r²SCAN and rev-vdW-DF2 values are VASP's, shifted by our DFT code's difference from it on single points in r²SCAN. The HSE06 value comes from the same code and supercells as its levels, with no dispersion forces. The rev-vdW-DF2 value comes from single points in VASP on r²SCAN's structures and spins, at each charge within 0.5 eV of the lowest in r²SCAN. HSE06's and rev-vdW-DF2's formation energies haven't been checked against measurements. HSE06's value rests on elemental Co, and a hybrid is poorly suited to a magnetic metal.", "r²SCAN": {"program": "VASP, shifted towards our DFT code", "charge": 1, "energy_eV": 3.23}, "HSE06": {"program": "our DFT code", "charge": 1, "energy_eV": 2.54, "by_charge_with_fermi_level_at_valence_band_top_eV": {"+3": -5.33, "+2": -4.22, "+1": -1.08, "0": 4.58, "−1": 10.54, "−2": 16.96, "−3": 23.63}}, "rev-vdW-DF2": {"program": "VASP, shifted towards our DFT code", "charge": 1, "energy_eV": 3.79}, "agreement": {"on_the_sign": "they agree", "spread_eV": 1.25, "spread_as_percent_of_the_mean_size": 39}}, "explaining_quantities": {"about": "These are for the first supercell, and the charges that came out stable, except those whose energy is only an estimate. Each functional relaxes from the last one's structure, and stops once it's predicted to gain under 8 meV more (16 in r²SCAN, after its first step), so distances may be a few hundredths of an Å off its own minimum, or still the last one's. One k-point can split bonds that should be equal, by as much as 6% for a soft centre in a narrow gap, and so a splitting of that size doesn't show a real distortion. A guest's move off its site may be false too. Orbitals are Kohn–Sham ones at the supercell's one k-point, which misses the band edges, and count from that functional's own valence-band top with no correction for the cell's charge, so they aren't transition levels. The nearest atoms needn't all be bonded.", "host_band_edges_on_r²SCAN's_structure_with_the_mean_potentials_aligned": {"r²SCAN": {"valence_band_top_eV": 0.0, "conduction_band_bottom_eV": 5.95}, "HSE06": {"valence_band_top_eV": -0.82, "conduction_band_bottom_eV": 6.43}}, "host_static_permittivity_in_r²SCAN_principal_values": [11.6, 11.6, 11.6], "r²SCAN": {"moments_and_shares": "within VASP's atomic spheres", "by_charge": {"+3": {"nearest_atoms_Å": {"O": [1.88, 1.88, 1.91, 1.91, 1.95, 1.95]}, "largest_move_of_a_host_atom_Å": 0.51, "the_cell's_moment_μB": 0, "highest_filled_orbital": {"eV": 0.05, "percent_on_the_guest": 51}, "lowest_empty_orbital": {"eV": 2.37, "percent_on_the_guest": 73}}, "+2": {"is_settled": false, "nearest_atoms_Å": {"O": [1.94, 1.94, 2.06, 2.06, 2.15, 2.15]}, "largest_move_of_a_host_atom_Å": 0.28, "the_cell's_moment_μB": 3, "moment_on_the_guest_μB": 2.6, "highest_filled_orbital": {"eV": 0.89, "percent_on_the_guest": 84}, "lowest_empty_orbital": {"eV": 2.54, "percent_on_the_guest": 93}}, "+1": {"nearest_atoms_Å": {"O": [1.97, 1.97, 2.1, 2.1, 2.31, 2.32]}, "largest_move_of_a_host_atom_Å": 0.27, "the_cell's_moment_μB": 2, "moment_on_the_guest_μB": 1.88, "highest_filled_orbital": {"eV": 2.63, "percent_on_the_guest": 93}, "lowest_empty_orbital": {"eV": 5.56, "percent_on_the_guest": 49}}, "0": {"nearest_atoms_Å": {"O": [1.91, 1.99, 2.18, 2.19, 2.29], "Si": [2.22]}, "largest_move_of_a_host_atom_Å": 0.4, "the_cell's_moment_μB": 1, "moment_on_the_guest_μB": 1.2, "highest_filled_orbital": {"eV": 3.29, "percent_on_the_guest": 80}, "lowest_empty_orbital": {"eV": 5.62, "percent_on_the_guest": 62}}, "-1": {"nearest_atoms_Å": {"O": [1.9, 1.9, 2.23, 2.25], "Si": [2.19, 2.2]}, "largest_move_of_a_host_atom_Å": 0.47, "the_cell's_moment_μB": 0, "highest_filled_orbital": {"eV": 3.31, "percent_on_the_guest": 88}, "lowest_empty_orbital": {"eV": 5.82, "percent_on_the_guest": 12}}, "-3": {"nearest_atoms_Å": {"O": [1.93, 2.04], "Si": [2.17, 2.2], "Hf": [2.41]}, "largest_move_of_a_host_atom_Å": 0.74, "the_cell's_moment_μB": 0, "highest_filled_orbital": {"eV": 3.85, "percent_on_the_guest": 82}, "lowest_empty_orbital": {"eV": 5.82, "percent_on_the_guest": 10}}}}, "HSE06": {"moments_and_shares": "Hirshfeld's and Voronoi's, in our DFT code", "by_charge": {"+3": {"nearest_atoms_Å": {"O": [1.86, 1.86, 1.9, 1.9, 1.94, 1.94]}, "largest_move_of_a_host_atom_Å": 0.52, "the_cell's_moment_μB": 0, "highest_filled_orbital": {"eV": -0.09, "percent_on_the_guest": 1}, "lowest_empty_orbital": {"eV": 4.12, "percent_on_the_guest": 66}}, "+2": {"nearest_atoms_Å": {"O": [1.94, 1.94, 2.06, 2.06, 2.14, 2.14]}, "largest_move_of_a_host_atom_Å": 0.27, "the_cell's_moment_μB": 3, "moment_on_the_guest_μB": 2.61, "highest_filled_orbital": {"eV": 0.39, "percent_on_the_guest": 32}, "lowest_empty_orbital": {"eV": 4.83, "percent_on_the_guest": 83}}, "+1": {"nearest_atoms_Å": {"O": [1.97, 1.97, 2.11, 2.11, 2.31, 2.31]}, "largest_move_of_a_host_atom_Å": 0.27, "the_cell's_moment_μB": 2, "moment_on_the_guest_μB": 1.85, "highest_filled_orbital": {"eV": 2.28, "percent_on_the_guest": 85}, "lowest_empty_orbital": {"eV": 7.0, "percent_on_the_guest": 10}}, "0": {"nearest_atoms_Å": {"O": [1.91, 1.99, 2.17, 2.19, 2.29], "Si": [2.21]}, "largest_move_of_a_host_atom_Å": 0.39, "the_cell's_moment_μB": 1, "moment_on_the_guest_μB": 1.24, "highest_filled_orbital": {"eV": 3.65, "percent_on_the_guest": 52}, "lowest_empty_orbital": {"eV": 7.1, "percent_on_the_guest": 5}}, "-1": {"nearest_atoms_Å": {"O": [1.89, 1.89, 2.24, 2.25], "Si": [2.17, 2.18]}, "largest_move_of_a_host_atom_Å": 0.47, "the_cell's_moment_μB": 0, "highest_filled_orbital": {"eV": 3.35, "percent_on_the_guest": 62}, "lowest_empty_orbital": {"eV": 7.11, "percent_on_the_guest": 7}}, "-2": {"nearest_atoms_Å": {"O": [2.0, 2.09, 2.14, 2.31], "Si": [2.15, 2.2]}, "largest_move_of_a_host_atom_Å": 0.78, "the_cell's_moment_μB": 1, "moment_on_the_guest_μB": 1.04, "highest_filled_orbital": {"eV": 4.49, "percent_on_the_guest": 30}, "lowest_empty_orbital": {"eV": 7.19, "percent_on_the_guest": 5}}, "-3": {"nearest_atoms_Å": {"O": [1.91, 2.04], "Si": [2.15, 2.19]}, "largest_move_of_a_host_atom_Å": 0.75, "the_cell's_moment_μB": 0, "highest_filled_orbital": {"eV": 3.99, "percent_on_the_guest": 32}, "lowest_empty_orbital": {"eV": 7.03, "percent_on_the_guest": 11}}}}, "DD-RSH-CAM": {"moments_and_shares": "Hirshfeld's and Voronoi's, in our DFT code", "by_charge": {"+4": {"is_settled": false, "nearest_atoms_Å": {"O": [1.9, 1.9, 1.94, 1.95, 1.98, 2.02]}, "largest_move_of_a_host_atom_Å": 0.46, "the_cell's_moment_μB": 5, "moment_on_the_guest_μB": 3.34, "highest_filled_orbital": {"eV": -0.02, "percent_on_the_guest": 0}, "lowest_empty_orbital": {"eV": 3.65, "percent_on_the_guest": 0}}, "+3": {"nearest_atoms_Å": {"O": [1.9, 1.9, 1.94, 1.95, 2.0, 2.0]}, "largest_move_of_a_host_atom_Å": 0.45, "the_cell's_moment_μB": 4, "moment_on_the_guest_μB": 3.34, "highest_filled_orbital": {"eV": -0.11, "percent_on_the_guest": 0}, "lowest_empty_orbital": {"eV": 5.38, "percent_on_the_guest": 79}}, "+2": {"nearest_atoms_Å": {"O": [1.93, 1.93, 2.06, 2.06, 2.14, 2.14]}, "largest_move_of_a_host_atom_Å": 0.28, "the_cell's_moment_μB": 3, "moment_on_the_guest_μB": 2.72, "highest_filled_orbital": {"eV": 0.0, "percent_on_the_guest": 11}, "lowest_empty_orbital": {"eV": 8.34, "percent_on_the_guest": 43}}, "+1": {"nearest_atoms_Å": {"O": [1.97, 1.97, 2.11, 2.11, 2.3, 2.3]}, "largest_move_of_a_host_atom_Å": 0.26, "the_cell's_moment_μB": 2, "moment_on_the_guest_μB": 1.95, "highest_filled_orbital": {"eV": 2.89, "percent_on_the_guest": 73}, "lowest_empty_orbital": {"eV": 8.69, "percent_on_the_guest": 5}}, "0": {"nearest_atoms_Å": {"O": [1.96, 2.0, 2.1, 2.18, 2.26], "Si": [2.27]}, "largest_move_of_a_host_atom_Å": 0.4, "the_cell's_moment_μB": 1, "moment_on_the_guest_μB": 1.65, "highest_filled_orbital": {"eV": 4.7, "percent_on_the_guest": 30}, "lowest_empty_orbital": {"eV": 8.7, "percent_on_the_guest": 4}}, "-2": {"nearest_atoms_Å": {"O": [2.04, 2.06, 2.13, 2.26], "Si": [2.16, 2.29], "Hf": [2.54]}, "largest_move_of_a_host_atom_Å": 0.8, "the_cell's_moment_μB": 1, "moment_on_the_guest_μB": 1.65, "highest_filled_orbital": {"eV": 5.42, "percent_on_the_guest": 33}, "lowest_empty_orbital": {"eV": 8.77, "percent_on_the_guest": 7}}, "-3": {"nearest_atoms_Å": {"O": [2.0, 2.12, 2.22], "Si": [2.13, 2.33], "Hf": [2.49]}, "largest_move_of_a_host_atom_Å": 0.82, "the_cell's_moment_μB": 0, "moment_on_the_guest_μB": 1.54, "highest_filled_orbital": {"eV": 5.86, "percent_on_the_guest": 25}, "lowest_empty_orbital": {"eV": 8.83, "percent_on_the_guest": 6}}}}}, "structure": {"host": {"relaxed_in": "r²SCAN", "relaxed_by": "our DFT code", "origin_choice": 2, "cell": {"a": 6.581, "c": 5.971}, "sites": [["Hf", "4a", 0, 0.75, 0.125], ["Si", "4b", 0, 0.25, 0.375], ["O", "16h", 0, 0.0654, 0.1948]], "starting_structure": "a measured one from the Crystallography Open Database"}, "defect_in_r²SCAN": {"supercell_vectors_Å": [[6.581, -6.581, 5.971], [6.581, 6.581, 5.971], [-6.581, -6.581, 5.971]], "the_16_nearest_atoms_from_the_guest_by_charge_Å": {"+3": [["O", -1.84, 0.24, -0.3], ["O", 1.84, 0.24, 0.3], ["O", 0.3, 1.28, -1.39], ["O", -0.3, 1.28, 1.39], ["O", 0.38, -1.55, -1.13], ["O", -0.37, -1.55, 1.14], ["Si", -1.79, 1.57, 0.73], ["Si", 1.79, 1.57, -0.73], ["Hf", -1.82, -1.92, -0.83], ["Hf", 1.82, -1.92, 0.83], ["O", -1.7, -0.58, -2.64], ["O", 1.7, -0.58, 2.64], ["Hf", 1.74, 1.53, 2.26], ["Hf", -1.74, 1.53, -2.27], ["Si", -1.64, -1.72, 2.23], ["Si", 1.64, -1.72, -2.24]], "+2, not settled": [["O", -1.89, 0.31, -0.3], ["O", 1.89, 0.31, 0.29], ["O", -0.42, -1.67, 1.14], ["O", 0.42, -1.67, -1.14], ["O", -0.38, 1.41, 1.57], ["O", 0.38, 1.41, -1.58], ["Si", -1.79, 1.61, 0.75], ["Si", 1.79, 1.61, -0.75], ["Hf", -1.79, -1.89, -0.8], ["Hf", 1.79, -1.89, 0.8], ["O", 1.66, -0.56, 2.62], ["O", -1.66, -0.56, -2.62], ["Hf", 1.71, 1.55, 2.26], ["Hf", -1.71, 1.55, -2.27], ["Si", -1.65, -1.75, 2.24], ["Si", 1.65, -1.75, -2.24]], "+1": [["O", 1.91, 0.38, 0.3], ["O", -1.91, 0.38, -0.32], ["O", -0.42, -1.7, 1.16], ["O", 0.42, -1.7, -1.17], ["O", -0.42, 1.5, 1.7], ["O", 0.42, 1.5, -1.71], ["Si", -1.75, 1.64, 0.75], ["Si", 1.75, 1.64, -0.76], ["Hf", -1.73, -1.79, -0.79], ["Hf", 1.74, -1.79, 0.78], ["O", 1.66, -0.5, 2.63], ["O", -1.66, -0.5, -2.64], ["Hf", 1.69, 1.59, 2.25], ["Hf", -1.69, 1.59, -2.26], ["Si", -1.66, -1.72, 2.24], ["Si", 1.66, -1.72, -2.25]], "0": [["O", 1.87, 0.29, 0.25], ["O", -1.9, 0.33, -0.5], ["O", -0.58, -1.84, 1.01], ["O", 0.27, -1.73, -1.31], ["Si", 1.36, 1.49, -0.93], ["O", -0.6, 1.49, 1.63], ["Hf", 1.58, -1.83, 0.64], ["Si", -1.85, 1.59, 0.58], ["Hf", -1.84, -1.82, -0.94], ["O", 0.26, 1.78, -2.16], ["O", 1.51, -0.57, 2.52], ["Hf", 1.55, 1.52, 2.07], ["O", 1.49, 2.72, 0.17], ["Si", -1.81, -1.79, 2.08], ["Si", 1.5, -1.76, -2.4], ["O", -1.84, 2.77, -0.52]], "-1": [["O", 1.84, 0.25, 0.41], ["O", -1.84, 0.26, -0.44], ["Si", 1.42, 1.48, -0.78], ["Si", -1.44, 1.48, 0.76], ["O", -0.44, -1.86, 1.14], ["O", 0.42, -1.87, -1.17], ["Hf", 1.69, -1.85, 0.78], ["Hf", -1.7, -1.85, -0.8], ["O", -0.44, 1.9, 2.04], ["O", 0.42, 1.88, -2.06], ["Hf", 1.63, 1.49, 2.23], ["O", 1.63, 2.7, 0.32], ["Hf", -1.65, 1.49, -2.27], ["O", -1.64, 2.7, -0.35], ["O", 1.62, -0.6, 2.67], ["O", -1.64, -0.6, -2.7]], "-3": [["O", -0.25, -1.91, 0.08], ["O", 1.83, 0.53, -0.74], ["Si", -1.36, 1.68, -0.21], ["Si", -1.45, -1.17, 1.17], ["Hf", 1.8, -1.58, -0.31], ["O", 1.81, -0.23, 1.66], ["Hf", -1.51, -1.33, -1.69], ["O", -2.05, 0.73, -1.56], ["Hf", 1.55, 1.83, 1.22], ["O", -0.47, 2.51, 1.09], ["O", 0.53, -1.55, -2.26], ["Si", 1.68, 1.8, -1.76], ["O", -1.76, -0.16, 2.49], ["O", -2.77, -1.46, 0.17], ["O", -2.76, 1.82, 0.81], ["O", 0.5, 1.78, -2.86]]}}}, "notes": {"on all the methods": ["Charges from +5 to −3 were calculated, in a supercell of 96 atoms whose images lie 11.1 Å apart. There, at one mean-value k-point, away from Γ, VASP relaxed 148 defect structures with PBEsol, and then, with r²SCAN, the best at each charge that the defect held. A relaxation stops, often at its first step in the second functional, once it is predicted to gain under 4 meV more in the first or 8 meV in the second (16 after its first step), and that gain is counted. One that runs out of steps may have up to 50 meV left. The size correction (after Kumagai and Oba) uses a static permittivity of 11.6. Of the structures in PBEsol, 72 began from random places, at charges of +4, +3, +2, +1, 0, −1, −2 and −3. Where PBEsol left other forms near the best there, the lowest few were relaxed in r²SCAN too. Last, 19 in PBEsol began from the best structure of a nearby charge. That stage found no clearly lower state that is counted. Since the first supercell's size can decide between close structures, one more of them, at a charge of −3, was relaxed in r²SCAN in a larger one too. No clearly lower state came of that.", "Only its likeliest places and some random ones were calculated, so a lower one may have been missed.", "A guest that takes a host atom's site, and leaves that atom between the others, can count as this defect too, but the search often misses such forms. The values aren't compared with those of the two as separate defects, which may cost less.", "Only the nearest neighbours are listed, so longer bonds may be left out.", "Every value leaves out spin–orbit coupling, which in r²SCAN hardly changes the host's gap.", "The host was relaxed with its symmetry kept. On a coarser k-mesh that both codes took, VASP's gap with the supercell's PAW files differs from our DFT code's in HSE06 by −0.108 eV (−1.5%), and in DD-RSH-CAM by −0.195 eV (−2.2%). The conduction-band bottom is set by our DFT code's gap, so depths below it from VASP's cells would change by as much against VASP's own.", "DD-RSH-CAM's share of exact exchange comes from the electronic permittivity in r²SCAN, and wasn't made self-consistent. Fitted to the screening in the random-phase approximation on r²SCAN's bands, its inverse range is 1.49 Å⁻¹.", "The search can still miss a lower structure. In 91 settled defects of a random sample, twelve further random starting structures at each charge that they held lowered the least energy at some Fermi level by over 0.1 eV in 11, in r²SCAN's first supercell. The median of those falls was 0.4 eV (17% of the gap), and the largest 1.9 eV. Counting unstable charges too, 27 of 424 states fell by over 0.1 eV. This record's values include no such further random structures.", "To scale any error here, 0.1 eV is 1.4% of this crystal's gap in HSE06. The tests and other runs of ours that the methods' notes cite mostly used earlier builds of the programs."], "on r²SCAN": ["Aligned by the mean electrostatic potential, HSE06's valence-band top lies 0.82 eV below r²SCAN's, and its conduction-band bottom 0.48 eV above r²SCAN's, whose gap is 5.95 eV with the supercell's settings. Unless it is said below, a deep level stays put while those edges move, so its depth changes by that edge's shift.", "With r²SCAN, VASP also relaxed the states that are stable or nearly so in a larger supercell, of 252 atoms whose images lie 14.5 Å apart, and corrected them likewise. That changed their energies by +0.14 eV at +3, +0.02 eV at +2, −0.01 eV at +1, −0.03 eV at 0, −0.01 eV at −1, −0.01 eV at −2 and −0.04 eV at −3. One more state was run in that cell, but at a charge of +4, a carrier that was held in the first cell didn't stay localised there by our test, which can be too strict, so its energy is less sure. The results include those changes, while the structures and the relaxation that follows a capture are the first cell's. Any other charge takes the change of the nearest one that was repeated. Counting from the valence-band top, the first cell alone gave (+3/+2) at 1.73 eV; (+2/+1) at 2.87 eV; (+1/0) at 5.24 eV; (0/−1) at 5.50 eV; (−1/−3) at 6.38 eV. A still larger cell might move (+3/+2) by up to as much again, either way.", "The level (−1/−3) takes more than one electron at once, but there the charge −2 lies 0.06 eV higher, so near that a negative U isn't shown.", "At a charge of +3, it has 6 O at 1.88 to 1.95 Å. At a charge of +2, with three unpaired electrons and 87% of the atoms' spin on one Co, it has 6 O at 1.94 to 2.15 Å. At a charge of +1, with two unpaired electrons and 88% of the atoms' spin on one Co, it has 6 O at 1.97 to 2.32 Å. At a charge of 0, with one unpaired electron and 81% of the atoms' spin on one Co, it has 5 O at 1.91 to 2.29 Å and 1 Si at 2.22 Å. At a charge of −1, it has 4 O at 1.90 to 2.25 Å and 2 Si at 2.20 Å.", "Of that relaxation, 0.34 eV is the correction for the cell's size, mostly for the ions' polarisation beyond it. The motion and its forces are only those within the cell. By the forces that set off that motion, the phonons' mean energy is 69 meV, and so the Huang–Rhys factor is 16. That makes the band 0.64 eV wide at half its height in the cold, and 0.69 eV at 300 K. The two states' parabolas cross 2.6 eV up, which is the classical barrier to capture without light. Any error in HSE06's gap passes into these energies. Stiff modes rule the phonons' mean energy, so the Huang–Rhys factor is a lower bound. This isn't the light of a transition within Co's own d or f shells, which wasn't calculated. The electron is taken from its band's edge, though by this method it first traps itself in this crystal, by 0.55 eV, which would lower the zero-phonon line by as much. In our tests of an earlier version of this method in GaN, emission peaks were 0.15 to 0.9 eV too low, or 4 to 26% of its gap.", "Where Co has a partly filled d or f shell, its levels are less sure, since r²SCAN misplaces such a shell. The spin isn't settled, since in the first supercell, with one unpaired electron the charge of +2 lies only about 0.13 eV higher than with three.", "These numbers aren't settled, and are only for information. With the Fermi level at the valence-band top, the formation energy came out at −2.21 eV at a charge of +5.", "With the Fermi level less than 1.61 eV above the valence-band top its energy is below zero, so it would form until it had pushed the Fermi level back.", "The size correction reaches 2.9 eV in the first supercell, so the energy at a charge of +4 and +3 is less sure. Its structure at a charge of −3 isn't described here, and may differ by bonds that are broken or made. HSE06 often makes so wide a gap too narrow, by a few tenths of an eV or, in the widest, by over 2 eV, so levels may lie further from one edge or both than is given, and one just inside the true gap may be missed. The edges' error also passes into the formation energies of charged states, and of those with a shallow or localised carrier.", "The chemical potentials rest on energies at 0 K in r²SCAN, by our DFT code, of the elements, the host and any competing phases, each relaxed within its symmetry and searched for lower magnetic states in small cells. Those phases were picked from lists of known and predicted crystals by earlier calculations and learned potentials' estimates, so one may have been missed. Unmeasured cells that seem to be only the host with a little of the guest weren't counted."], "on HSE06": ["Our DFT code then relaxed the perfect cell and 14 of the defect's structures in HSE06, on the same lattice. The perfect cell's atoms moved by up to 0.01 Å, which gained 0.07 eV, and the defect's structures were given the same moves beforehand. The valence-band top and the gap of 7.24 eV are HSE06's by our DFT code for the crystal's own cell, whose atoms were relaxed likewise, but on a k-mesh and with its symmetry kept. That hardly changed the gap.", "At each structure's end our DFT code searched for a lower electronic state, with the net spin free. The atoms were held in that search, so it can miss a state that is lower only once they have moved. At a charge of +4 the state that counts is that search's, with one unpaired electron, and lies 0.65 eV below the state with five unpaired electrons from which the search began, which is part of its gain on relaxing.", "At a charge of +5 the defect was also relaxed from the structure and spin that it has in DD-RSH-CAM, which gave no clearly lower state that it holds tightly. At a charge of +4 the defect was also relaxed from the structure and spin that it has in DD-RSH-CAM, which gave the state that counts, whose gain on relaxing is from there. At a charge of +3 the defect was also relaxed from the structure and spin that it has in DD-RSH-CAM, which gave no clearly lower state that it holds tightly. At a charge of −3 the defect was also relaxed from the structure and spin that it has in DD-RSH-CAM, which gave no clearly lower state that it holds tightly.", "With r²SCAN, VASP also relaxed the states that are stable or nearly so in a larger supercell, of 252 atoms whose images lie 14.5 Å apart, and corrected them likewise. That changed their energies by +0.14 eV at +3, +0.02 eV at +2, −0.01 eV at +1, −0.03 eV at 0, −0.01 eV at −1, −0.01 eV at −2 and −0.04 eV at −3. One more state was run in that cell, but at a charge of +4, a carrier that was held in the first cell didn't stay localised there by our test, which can be too strict, so its energy is less sure. HSE06 wasn't run in that cell, and its energies at those charges are given the same changes. A still larger cell might move a level by up to as much again, either way. Any other charge takes the change of the nearest one that was repeated.", "As the Fermi level rises through the gap, the defect's charge goes from +3 to +2, then +1, then 0, then −1, then −2, then −3. (+3/+2) lies 1.11 eV above the valence-band top and 6.14 eV below the conduction-band bottom. (+2/+1) lies 3.14 eV above the valence-band top and 4.10 eV below the conduction-band bottom. (+1/0) lies 5.66 eV above the valence-band top and 1.58 eV below the conduction-band bottom. (0/−1) lies 5.95 eV above the valence-band top and 1.29 eV below the conduction-band bottom. (−1/−2) lies 6.43 eV above the valence-band top and 0.82 eV below the conduction-band bottom. (−2/−3) lies 6.67 eV above the valence-band top and 0.58 eV below the conduction-band bottom.", "Counting from the valence-band top, the study from r²SCAN's energies, in the same gap, has (+3/+2) at 1.62 eV; (+2/+1) at 2.84 eV; (+1/0) at 5.22 eV; (0/−1) at 5.52 eV; (−1/−3) at 6.36 eV.", "At a charge of +3, it has 6 O at 1.86 to 1.94 Å. At a charge of +2, with three unpaired electrons and 87% of the atoms' spin on one Co, it has 6 O at 1.94 to 2.14 Å. At a charge of +1, with two unpaired electrons and 88% of the atoms' spin on one Co, it has 6 O at 1.97 to 2.31 Å. At a charge of 0, with one unpaired electron and 76% of the atoms' spin on one Co, it has 5 O at 1.91 to 2.29 Å and 1 Si at 2.21 Å. At a charge of −1, it has 4 O at 1.89 to 2.25 Å and 2 Si at 2.17 Å.", "The defect's own relaxation in HSE06 gained 0.88 eV at +5, 0.73 eV at +4, 0.03 eV at +3, 0.02 eV at +2, 0.02 eV at +1, 0.02 eV at 0, 0.03 eV at −1, 0.03 eV at −2 and 0.03 eV at −3.", "At a charge of +2 the defect can capture an electron from the conduction-band bottom, which frees 4.10 eV. The atoms then move, by 2.2 amu^½ Å in mass-weighted distance, and give 1.09 eV to phonons, so the emission peaks at 3.02 eV. Of that relaxation, 0.35 eV is the correction for the cell's size, mostly for the ions' polarisation beyond it. The motion and its forces are only those within the cell. By the forces that set off that motion, the phonons' mean energy is 71 meV, and so the Huang–Rhys factor is 15. That makes the band 0.66 eV wide at half its height in the cold, and 0.70 eV at 300 K. The two states' parabolas cross 2.1 eV up, which is the classical barrier to capture without light. Any error in HSE06's gap passes into these energies. Stiff modes rule the phonons' mean energy, so the Huang–Rhys factor is a lower bound. This isn't the light of a transition within Co's own d or f shells, which wasn't calculated. This hybrid's light, as it's calculated here, wasn't checked against measurement.", "Where Co has a partly filled d or f shell, its levels are less sure, since its starting structures and spins come from semilocal functionals, and a hybrid too can misplace such a shell.", "HSE06 often makes so wide a gap too narrow, by a few tenths of an eV or, in the widest, by over 2 eV, so levels may lie further from one edge or both than is given, and one just inside the true gap may be missed."], "on DD-RSH-CAM": ["Our DFT code then relaxed the perfect cell and 13 of the defect's structures in DD-RSH-CAM, on the same lattice. The perfect cell's atoms moved by up to 0.01 Å, which gained 0.30 eV, and the defect's structures were given the same moves beforehand. The valence-band top and the gap of 8.89 eV are DD-RSH-CAM's by our DFT code for the crystal's own cell, whose atoms were relaxed likewise, but on a k-mesh and with its symmetry kept. That narrowed the gap by 0.03 eV. DD-RSH-CAM's share of exact exchange falls from 100% at short range to 27% at long range, which is the inverse of the crystal's electronic permittivity, and is half way between at 0.3 Å. Where a band edge is made of d levels whose shell isn't full, DD-RSH-CAM's gap can be far too wide: by 1 to 3 eV in the monoxides from MnO to NiO (Liu et al., 2020, J. Phys.: Condens. Matter 32, 015502). In our tests it is 0.7 eV too wide in TiO₂, whose shell is empty, and in LiCoO₂, whose cobalt has no moment, it is 6.5 eV where HSE06 gives 4.2.", "At a charge of +4 the last holes include some on the host's atoms, up to 5.7 Å from the guest. Their level of 0.88 eV is hardly deeper, if at all, than that of a hole in the perfect crystal, which we estimate at 1.06 eV. So that charge isn't counted. Whether a charge more positive than +3 is stable isn't known.", "At each structure's end our DFT code searched for a lower electronic state, with the net spin free. The atoms were held in that search, so it can miss a state that is lower only once they have moved. At a charge of +5 the state that counts is that search's, with four unpaired electrons, and lies 1.22 eV below the state with no net spin from which the search began, which is part of its gain on relaxing. At a charge of +4 the state that counts is that search's, with five unpaired electrons, and lies 0.56 eV below the state with one unpaired electron from which the search began, which is part of its gain on relaxing. At a charge of +3 the state that counts is that search's, with four unpaired electrons, and lies 0.61 eV below the state with no net spin from which the search began, which is part of its gain on relaxing. At a charge of −1 the state that counts is that search's, with opposed moments and no net spin, and lies 0.11 eV below the state with no net spin from which the search began, which is part of its gain on relaxing. At a charge of −3 the state that counts is that search's, with opposed moments and no net spin, and lies 0.77 eV below the state with no net spin from which the search began, which is part of its gain on relaxing.", "At a charge of +3 the defect was also relaxed from the structure and spin that it has in HSE06, which gave no clearly lower state that it holds tightly. At a charge of −1 the defect was also relaxed from the structure and spin that it has in HSE06, which gave no clearly lower state that it holds tightly. At a charge of −3 the defect was also relaxed from the structure and spin that it has in HSE06, which gave no clearly lower state that it holds tightly.", "With r²SCAN, VASP also relaxed the states that are stable or nearly so in a larger supercell, of 252 atoms whose images lie 14.5 Å apart, and corrected them likewise. That changed their energies by +0.14 eV at +3, +0.02 eV at +2, −0.01 eV at +1, −0.03 eV at 0, −0.01 eV at −1, −0.01 eV at −2 and −0.04 eV at −3. One more state was run in that cell, but at a charge of +4, a carrier that was held in the first cell didn't stay localised there by our test, which can be too strict, so its energy is less sure. DD-RSH-CAM wasn't run in that cell, and its energies at those charges are given the same changes. A still larger cell might move a level by up to as much again, either way. Any other charge takes the change of the nearest one that was repeated.", "As the Fermi level rises through the gap, the defect's charge seems to go from +4 to +3, then +2, then +1, then 0, then −2, then −3. (+4/+3) isn't settled, and came out 0.88 eV above the valence-band top and 8.01 eV below the conduction-band bottom. (+3/+2) lies 1.43 eV above the valence-band top and 7.46 eV below the conduction-band bottom. (+2/+1) lies 5.27 eV above the valence-band top and 3.62 eV below the conduction-band bottom. (+1/0) lies 7.50 eV above the valence-band top and 1.39 eV below the conduction-band bottom. (0/−2) lies 7.69 eV above the valence-band top and 1.20 eV below the conduction-band bottom. It takes more than one electron at once (negative U), and there the charge −1 lies 0.64 eV higher. (−2/−3) lies 8.26 eV above the valence-band top and 0.63 eV below the conduction-band bottom.", "Counting from the valence-band top, the study from r²SCAN's energies, in HSE06's gap of 7.2 eV, has (+3/+2) at 1.62 eV; (+2/+1) at 2.84 eV; (+1/0) at 5.22 eV; (0/−1) at 5.52 eV; (−1/−3) at 6.36 eV.", "At a charge of +3, with four unpaired electrons and 83% of the atoms' spin on one Co, it has 6 O at 1.90 to 2.00 Å. At a charge of +4, with five unpaired electrons and 67% of the atoms' spin on one Co, it has 6 O at 1.90 to 2.02 Å. At a charge of +2, with three unpaired electrons and 91% of the atoms' spin on one Co, it has 6 O at 1.93 to 2.14 Å. At a charge of +1, with two unpaired electrons and 90% of the atoms' spin on one Co, it has 6 O at 1.97 to 2.30 Å. At a charge of 0, with one unpaired electron and 70% of the atoms' spin on one Co, it has 5 O at 1.96 to 2.26 Å and 1 Si at 2.27 Å.", "At a charge of −1 it can rearrange, but the best such structure that was found misses being stable by 0.64 eV where it comes nearest: it has 4 O at 1.94 to 2.18 Å and 2 Si at 2.20 Å.", "The defect's own relaxation in DD-RSH-CAM gained 3.73 eV at +5, 1.70 eV at +4, 0.69 eV at +3, 0.02 eV at +2, 0.01 eV at +1, 0.09 eV at 0, 0.23 eV at −1, 0.12 eV at −2 and 0.96 eV at −3.", "At a charge of +1 the defect can capture a hole from the valence-band top, which frees 5.27 eV. The atoms then move, by 2.2 amu^½ Å in mass-weighted distance, and give 1.19 eV to phonons, so the emission peaks at 4.08 eV. Of that relaxation, 0.40 eV is the correction for the cell's size, mostly for the ions' polarisation beyond it. The motion and its forces are only those within the cell. By the forces that set off that motion, the phonons' mean energy is 73 meV, and so the Huang–Rhys factor is 16. That makes the band 0.69 eV wide at half its height in the cold, and 0.73 eV at 300 K. The two states' parabolas cross 3.5 eV up, which is the classical barrier to capture without light. Any error in DD-RSH-CAM's gap passes into these energies. Stiff modes rule the phonons' mean energy, so the Huang–Rhys factor is a lower bound. This isn't the light of a transition within Co's own d or f shells, which wasn't calculated. This hybrid's light, as it's calculated here, wasn't checked against measurement.", "Where Co has a partly filled d or f shell, its levels are less sure, since its starting structures and spins come from semilocal functionals, and a hybrid too can misplace such a shell.", "The search can miss holes that are trapped on separate anions, and the hybrid was given a further start for them only where its notes say so, on one choice of atoms. So a state with several holes may lie lower than any here, by some tenths of an eV or more, which would move or add levels on the valence band's side."]}, "run_times": ["HSE06 single point, with a search for lower states, in our DFT code, 2 runs (96 to 97 atoms): 782 to 1,810 s each on 8 vCPUs (Intel Xeon).", "HSE06 relaxation, with a search for lower states, in our DFT code, 16 runs (96 to 97 atoms): 587 to 7,030 s each on 8 vCPUs (AMD EPYC, Intel Xeon).", "HSE06 band edges of the host in our DFT code (12 atoms): 18 s on 16 vCPUs (AMD EPYC).", "HSE06 relaxation of the host's own cell in our DFT code (12 atoms): 39 s on 8 vCPUs (AMD EPYC).", "HSE06 band edges of the host in our DFT code (12 atoms): 88 s on 8 vCPUs (Intel Xeon).", "DD-RSH-CAM single point, with a search for lower states, in our DFT code, 2 runs (96 to 97 atoms): 2,558 to 2,568 s each on 8 vCPUs (Intel Xeon).", "DD-RSH-CAM relaxation, with a search for lower states, in our DFT code, 14 runs (96 to 97 atoms): 1,277 to 23,870 s each on 8 vCPUs (AMD EPYC, Intel Xeon).", "DD-RSH-CAM band edges of the host in our DFT code (12 atoms): 33 s on 16 vCPUs (AMD EPYC).", "DD-RSH-CAM relaxation of the host's own cell in our DFT code (12 atoms): 637 s on 8 vCPUs (Intel Xeon).", "DD-RSH-CAM band edges of the host in our DFT code (12 atoms): 148 s on 8 vCPUs (Intel Xeon).", "HSE06 single point of a reference in our DFT code (2 atoms): 372 s on 8 vCPUs (AMD EPYC).", "r²SCAN single point, with a search for lower states, in our DFT code, 7 runs (96 to 97 atoms): 97 to 531 s each on 8 vCPUs (AMD EPYC, Intel Xeon).", "r²SCAN single point of a reference in our DFT code (2 atoms): 17 s on 8 vCPUs (AMD EPYC).", "G₀W₀ of the host in our DFT code (12 atoms): 10 s on 16 vCPUs (AMD EPYC).", "G₀W₀ of a doped supercell in our DFT code, 2 runs (97 atoms): 169 to 188 s each on 16 vCPUs (Intel Xeon)."]}